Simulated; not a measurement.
{"formula": "MgAl2Cl8", "space_group": "C2/c", "property": "electronic permittivity and Born charges", "method": {"name": "HSE06 perturbation theory, with the ions held, on the structure from r²SCAN+rVV10", "program": "dft", "known_error": "In our tests of HSE06 on 19 crystals without moments, the electronic permittivity was typically 2% from the measured one, and at worst 35% too low."}, "notes": ["The indices and the reflectance, at normal incidence, hold well below the gap and above the vibrations, and the polarisability is by Clausius and Mossotti's relation. A single permittivity is a mean over directions, and the single index and the reflectance follow from the mean electronic permittivity. The principal indices are listed lowest first, and the birefringence is their spread.", "Tensors have x along a and y in the plane of a and b, and a Born tensor is that of the atom at its site's listed position, with a row for each direction of the field. An element's sites are numbered in the structure's order.", "The structure's stability wasn't tested in HSE06.", "The remaining notes are on the crystal's structure and ground state.", "The gap of a halide in r²SCAN+rVV10 is typically 25 to 35% too narrow, by our tests."], "caution": "The crystal's structure or ground state is in some doubt; see the notes after the results.", "structure": {"cell": {"a": 16.918, "b": 7.57, "c": 11.626, "beta": 131.61}, "sites": [["Mg", "4e", 0, 0.012, 0.25], ["Al", "8f", 0.0896, 0.2556, 0.0349], ["Cl", "8f", 0.07, 0.2275, 0.6858], ["Cl", "8f", 0.0897, 0.2496, 0.2219], ["Cl", "8f", 0.1598, 0.0185, 0.0291], ["Cl", "8f", 0.1631, 0.4882, 0.0504]], "relaxed_in": "r²SCAN+rVV10", "starting_structure": "a calculated one from the Materials Project"}, "values": {"electronic_permittivity": 2.59, "refractive_index": 1.61, "principal_refractive_indices": [1.587, 1.607, 1.63], "birefringence": 0.043, "reflectance_below_the_gap": 0.054, "electronic_polarisability_Å3_per_formula_unit": 23.0, "electronic_permittivity_tensor": [[2.58, 0, -0.07], [0, 2.58, 0], [-0.07, 0, 2.6]], "born_charges_e": [{"site": "Mg", "mean": 2.1, "tensor": [[2.07, 0, -0.24], [0, 2.09, 0], [-0.43, 0, 2.13]]}, {"site": "Al", "mean": 2.39, "tensor": [[2.3, 0.04, -0.27], [0.15, 2.44, 0.08], [-0.17, 0.29, 2.44]]}, {"site": "Cl1", "mean": -0.84, "tensor": [[-0.71, -0.12, -0.13], [-0.13, -0.69, 0.15], [-0.11, 0.21, -1.13]]}, {"site": "Cl2", "mean": -0.93, "tensor": [[-1.15, -0.32, 0.53], [-0.33, -0.71, 0.13], [0.53, 0.11, -0.94]]}, {"site": "Cl3", "mean": -0.84, "tensor": [[-0.69, 0.34, 0.01], [0.3, -0.96, -0.14], [0.01, -0.15, -0.87]]}, {"site": "Cl4", "mean": -0.83, "tensor": [[-0.79, -0.33, -0.03], [-0.35, -1.13, -0.06], [-0.05, -0.11, -0.57]]}]}, "ground_state": {"method": "r²SCAN+rVV10", "program": "dft", "energy_above_hull_meV_per_atom": 20, "magnetic_order": "none"}, "notes_on_the_results": {"notes": ["The remaining notes are on the crystal's structure and ground state.", "Learned potentials relaxed some other structures of this formula and put them higher, and DFT didn't calculate them, so one may still be lower."]}, "run_times": {"this_property": ["HSE06 single point (22 atoms, 9 k-points): 14 s on 16 vCPUs (AMD EPYC).", "HSE06 DFPT permittivity and Born charges with their ground state (22 atoms, 9 k-points, further k-points of its own for the field's response): 65 s on 32 vCPUs (AMD EPYC).", "Together these used 38 vCPU-minutes."]}}